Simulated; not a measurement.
{"formula": "Y", "space_group": "P6_3/mmc", "property": "electric field gradients and quadrupole couplings", "method": {"name": "r²SCAN", "program": "dft", "known_error": "In our tests on 74 crystals, none a known magnet or with a U, 83 quadrupole couplings lay typically 10% from the measured ones, but small ones can be far off, and in four salts with nearly degenerate d orbitals Fe's Mössbauer splittings were mostly 1.6 to 3 times too large."}, "notes": ["The gradients are for atoms at rest. Vzz is the tensor's principal value of largest size.", "The gradients are those of the magnetic state, whose order, uneven filling of the orbitals or slight distortion can give a site a gradient or an asymmetry that the structure's symmetry forbids. Where it makes a site's atoms differ, the largest is given.", "The remaining notes are on the crystal's structure and ground state.", "r²SCAN can give a metal moments that are too large, or that the real one lacks, and can choose the wrong order."], "caution": "The crystal's structure or ground state is in some doubt; see the notes after the results.", "structure": {"cell": {"a": 3.641, "c": 5.879}, "sites": [["Y", "2c", "1/3", "2/3", 0.25]], "relaxed_in": "r²SCAN", "starting_structure": "a measured one from the Crystallography Open Database"}, "values": {"sites": {"Y": {"Vzz_1e21_V_per_m2": 0.79, "asymmetry": 0.0, "Vzz_axis": "along c"}}}, "ground_state": {"method": "r²SCAN", "program": "dft", "energy_above_hull_meV_per_atom": 0, "magnetic_order": "ferromagnetic"}, "notes_on_the_results": {"notes": ["The remaining notes are on the crystal's structure and ground state.", "Learned potentials relaxed some other structures of this formula and put them higher, and DFT didn't calculate them, so one may still be lower."]}, "run_times": {"this_property": ["r²SCAN single point with electric field gradients (2 atoms, 18,259 k-points, spin-polarised): 14 s on 16 vCPUs (AMD EPYC).", "r²SCAN single point with electric field gradients (2 atoms, 6,776 k-points, spin-polarised): 54 s on 4 vCPUs (Intel Xeon).", "Together these used 7.3 vCPU-minutes."]}}